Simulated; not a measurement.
{"title": "A matched pair for the selective deposition of Si: SiH₄, with no inhibitor, on H-terminated Ge and on SiO₂", "precursor": "SiH₄ [silane]", "series": ["Selective deposition: SiH₄ [silane], with no inhibitor, on two surfaces. The first is each member in turn, and the second is amorphous SiO₂ with 4.1 OH per nm²", "Selective deposition: each precursor, with no inhibitor, on two surfaces. The first is Ge(100)-(2×1), with one H on each dimer atom, and the second is amorphous SiO₂ with 4.1 OH per nm²"], "method": "Plane-wave PAW DFT, on periodic slabs. Learned potentials quenched any glass and proposed the poses and paths, and r²SCAN+rVV10 refined the lowest, so it gives the structures, bond lengths and charges. The other functionals' energies are single points on those structures, with hybrids only where the slab has a gap. A lower pose or path may exist, and only a few sorts of first reaction were searched.", "known_errors": "Such calculations failed our test of whether they predict a measured selectivity. A kinetic rule, which we fixed beforehand, turned their energies into a call of growth on one surface, on the other, or with no selectivity. It was right for 22 of 50 published cases (44%), where always saying “no selectivity” is right for 25. Of the 25 selective cases it got 6 and had 3 backwards, and it called 9 of the other 25 selective. Where all the functionals agreed it was right for 19 of 38. On 24 further cases it got 11, as does that same guess. This tests the slabs, the energies and that rule together, and says nothing of any one energy's accuracy. The simpler comparisons of rates that are given here weren't tested themselves, and neither they nor the methods' agreement should be read as a forecast of whether or where a film grows. Each surface is one small, ideal patch, which is taken to stay as it is. A rate is that of the most reactive site that was found, however scarce, so a face with few such sites can seem as reactive as one with many. Steps, grain boundaries, dirt, later reactions, the precursor's decomposition in the gas and the growth of nuclei are left out, so a ratio of first steps' rates isn't a film's selectivity. This method's transition states missed our check against measurements: r²SCAN+rVV10 put 18 of 19, mostly of small molecules on silicon and metals, lower against the gas than experiments do, and was off by 0.38 eV on average (76% of their mean size, or 3.7 decades in a rate at 250 °C), and rev-vdW-DF2 by 0.30 eV (59%). A second check judged r²SCAN+rVV10's mean errors by pass marks that we fixed beforehand. Its measurements are mostly of small molecules, and its desorptions mostly of weakly bound ones, near 200 K. The 55 free-energy barriers to desorption from metals were 22% off, mostly too high, which passes, but is no better than guessing one value for all (rev-vdW-DF2 was 30% off, mostly too low, and misses). Without Au and Ag r²SCAN+rVV10's error is 32%, which would miss. The 31 on bare oxides and graphite were 18% off, which passes (rev-vdW-DF2 was 29% off, and misses). The 20 prefactors of desorption were 1.5 decades off, mostly too high, which only just passes, but is no better than guessing one value for all. The 16 free-energy barriers to a first reaction on metals were 26% off, mostly too low, which misses (rev-vdW-DF2 was 26% off, mostly too low, and misses). The 14 free-energy barriers to a layer's decomposition on metals were 51% off, mostly too high, which misses, and is no better than guessing one value for all (rev-vdW-DF2 was 50% off, and misses). The worst was four times too high, in a perfect layer that left its fragments no free site, and 3 more layers gave no value. The 10 chances that a precursor reacts at a collision were 4.2 decades off, too high in 8, which misses, and is no better than guessing one value for all (rev-vdW-DF2 was 4.0 decades off, too high in 8, and misses). About half of those references are our estimates from the dose that saturates a face, whereas the calculation is for its best site. The 12 chances that H₂ or CH₄ reacts at a collision with a metal were 1.6 decades off, too high in 12, which passes (rev-vdW-DF2 was 1.0 decades off, too high in 10, and passes). The 43 full layers' densities were 27% off, which misses. On metals the outcome was right for 42 of 43 molecules that react on heating, and 18 of 27 that leave whole, which misses. Another 5 of its slowest cases hadn't ended. No rate was checked for a precursor of Mo, Ru or Hf, on a native oxide, or for any precursor on a layer. Our H-terminated Ge(100) is taken to keep all its H, but a dimer's loss of H₂ costs only 1.3 eV on average in r²SCAN+rVV10. So a hot face has some bare dimers, whose reactions are left out, and can outweigh those that are given. The SiO₂ slab isn't in its lowest form. The values here count from the slab as it was prepared, unless they say otherwise.", "definitions": "Energies are electronic ones, in eV, with no zero-point term. A binding energy, a top and a reaction energy count from the surface and the molecule apart, and are negative where they lie lower. A reaction's top is its highest saddle, or what stands in for one, and its products may lie higher still. Its barrier is that top above the whole molecule's bound state, as it's given. No barrier was searched between that state and the gas or a path's start, so the desorption barrier is taken as the binding's size. A reaction's values are those of the site where its path was followed, and its product may lie lower at another. A table of the fastest reaction's rates takes each method's own fastest at each temperature. A star marks what is bound to the surface, and ·H a molecule or ligand that has taken up a hydrogen.", "rates": {"about": "Rates are by transition-state theory, from each named method's energies on r²SCAN+rVV10's structures, with a value for each temperature. The spread is the range of the methods' logarithms. rev-vdW-DF2 and optB88-vdW are close kin, so their agreement shows little. Gases are ideal, with their translation, rigid rotation, symmetry number and spin. Calculated vibrations are r²SCAN+rVV10's harmonic ones, of the whole molecule and of the surface's light atoms that it engages. A small imaginary one counts as real, and any under 50 cm⁻¹ is raised to that. Estimated vibrations come from a rule of ours, which turns a gas's rigid motions into soft vibrations and is fitted to calculated ones, so their prefactors are only typical ones. On 919 calculated states, most of them outside that fit, it misses the free energy's thermal part by 12% on average (about 13-fold in a rate at 280 °C), and by far more with bulky ligands, so it's shifted to match a like calculated state where there is one. Every site is taken to cover 0.2 nm², to match the calculated one, to ignore its neighbours and to trap each molecule that strikes it while it's empty. Desorption follows from that by detailed balance. “At once” marks a constant over kT/h, about 10¹³ s⁻¹, where this theory fails and no spread is given. A reaction's rate is how fast an unreacted site is converted for good, if that were its only reaction. A product can fall back until its by-product leaves, or until a further step uses it up, which is assumed to take a second. Only the time that a site spends unreacted is counted, so a rate can exceed that step's. The rate includes the wait for a molecule, so it can't exceed the collisions, and methods that all reach that limit may still differ on the barrier. Tunnelling, other conformers and a weakly bound molecule's free gliding are left out, so the spread isn't the whole error. These are single steps on an ideal face, and not rates of growth.", "celsius": [400, 500, 600], "pressures_Pa": {"precursor": 10}}, "surfaces": {"H-terminated Ge": {"is": "Ge(100)-(2×1), with one H on each dimer atom", "slab's_band_edges_from_the_vacuum_eV": {"r²SCAN+rVV10": {"highest_filled": -4.93, "lowest_empty": -3.54}, "HSE06-D3(BJ)": {"highest_filled": -5.11, "lowest_empty": -3.32}}}, "SiO₂": {"is": "amorphous SiO₂ with 4.1 OH per nm²", "note": "This is one patch of 1.5 nm² of one glass, whose sites differ from each other and from other patches'. It has strained small rings, and hollows about 5 Å deep.", "slab's_band_edges_from_the_vacuum_eV": {"r²SCAN+rVV10": {"highest_filled": -8.15, "lowest_empty": -1.93}, "HSE06-D3(BJ)": {"highest_filled": -9.09, "lowest_empty": -1.75}}}}, "precursor_on_the_clean_surfaces": {"H-terminated Ge": {"cell": "1.28 nm², 80 atoms before the gas, 2×2 k-points and 510 eV", "whole_molecule": {"held_by": "no bond or hydrogen bond, going by distances", "shortest_distances_Å": {"its Si to the face's H": 2.99}, "binding_energy_eV": {"r²SCAN+rVV10": -0.21, "rev-vdW-DF2": -0.19, "optB88-vdW": -0.26, "HSE06-D3(BJ)": -0.32, "ωB97M-V": -0.28, "spread": "0.13 eV (62%)"}, "vibrations": "calculated", "desorption": {"log10_prefactor_per_second_at_500_C": 13.4, "log10_rate_constant_per_second": {"r²SCAN+rVV10": [13.0, 13.1, 13.1], "rev-vdW-DF2": ["at once", 13.2, 13.2], "optB88-vdW": [12.6, 12.7, 12.8], "HSE06-D3(BJ)": [12.2, 12.4, 12.5], "ωB97M-V": [12.5, 12.6, 12.7], "spread": [null, 0.8, 0.7]}}}, "fastest_reaction_by_r²SCAN+rVV10_at_500_C": {"equation": "Ge–H* + SiH₄ → Ge–SiH₃* + H₂", "sort": "exchange of its H with the face's Ge–H", "lengths_at_its_top_Å": {"Ge–H, parting": 2.19, "Si–H, parting": 1.93, "H–H, forming": 0.83, "Si–Ge, forming": 3.78}, "barrier_eV": {"r²SCAN+rVV10": 1.82, "rev-vdW-DF2": 1.55, "optB88-vdW": 1.57, "HSE06-D3(BJ)": 1.83, "ωB97M-V": 2.24, "spread": "0.69 eV (38%)"}, "top_eV": {"r²SCAN+rVV10": 1.61, "rev-vdW-DF2": 1.35, "optB88-vdW": 1.31, "HSE06-D3(BJ)": 1.51, "ωB97M-V": 1.96, "spread": "0.65 eV (40%)"}, "desorption_barrier_of_the_by_product_eV": {"r²SCAN+rVV10": 0.02, "rev-vdW-DF2": 0.03, "optB88-vdW": 0.05, "HSE06-D3(BJ)": 0.05, "ωB97M-V": 0.04, "spread": "0.03 eV"}, "vibrations": "calculated", "log10_prefactor_per_second_at_500_C": 11.9}, "log10_rate_of_the_fastest_reaction_per_site_per_second": {"r²SCAN+rVV10": [-10.1, -8.5, -7.2], "rev-vdW-DF2": [-8.2, -6.8, -5.7], "optB88-vdW": [-7.8, -6.5, -5.4], "HSE06-D3(BJ)": [-9.4, -7.8, -6.6], "ωB97M-V": [-12.7, -10.7, -9.2], "spread": [4.9, 4.2, 3.8]}, "other_reactions": [{"equation": "SiH₄ → SiH₃* + H*", "r²SCAN+rVV10": {"top_eV": 1.75, "reaction_energy_eV": -0.16}, "notes_on_the_results": {"doubts": ["At 500 °C its product mostly falls back."]}}]}, "SiO₂": {"cell": "1.45 nm², 101 atoms before the gas, 1×1 k-points and 540 eV", "whole_molecule": {"held_by": "no bond or hydrogen bond, going by distances", "shortest_distances_Å": {"its Si to the face's O": 3.23}, "bader_charge_of_the_bound_molecule_e": 0.01, "binding_energy_eV": {"r²SCAN+rVV10": -0.33, "rev-vdW-DF2": -0.31, "optB88-vdW": -0.44, "HSE06-D3(BJ)": -0.41, "ωB97M-V": -0.37, "spread": "0.13 eV (39%)"}, "vibrations": "calculated", "desorption": {"log10_prefactor_per_second_at_500_C": 13.7, "log10_rate_constant_per_second": {"r²SCAN+rVV10": [12.5, 12.7, 12.8], "rev-vdW-DF2": [12.6, 12.8, 12.9], "optB88-vdW": [11.7, 11.9, 12.1], "HSE06-D3(BJ)": [11.9, 12.1, 12.3], "ωB97M-V": [12.2, 12.4, 12.5], "spread": [0.9, 0.9, 0.8]}}}, "fastest_reaction_by_r²SCAN+rVV10_at_500_C": {"equation": "O–H* + SiH₄ → O–SiH₃* + H₂", "sort": "exchange of its H with the face's O–H", "lengths_at_its_top_Å": {"O–H, parting": 1.19, "Si–H, parting": 1.71, "H–H, forming": 1.03, "Si–O, forming": 1.83}, "barrier_eV": {"r²SCAN+rVV10": 1.5, "rev-vdW-DF2": 1.48, "optB88-vdW": 1.55, "HSE06-D3(BJ)": 1.64, "ωB97M-V": 1.82, "spread": "0.34 eV (23%)"}, "top_eV": {"r²SCAN+rVV10": 1.17, "rev-vdW-DF2": 1.17, "optB88-vdW": 1.12, "HSE06-D3(BJ)": 1.23, "ωB97M-V": 1.45, "spread": "0.33 eV (28%)"}, "desorption_barrier_of_the_by_product_eV": {"r²SCAN+rVV10": 0.03, "rev-vdW-DF2": 0.03, "optB88-vdW": 0.04, "HSE06-D3(BJ)": 0.05, "ωB97M-V": 0.03, "spread": "0.02 eV"}, "vibrations": "calculated", "log10_prefactor_per_second_at_500_C": 10.7}, "log10_rate_of_the_fastest_reaction_per_site_per_second": {"r²SCAN+rVV10": [-7.2, -6.1, -5.2], "rev-vdW-DF2": [-7.1, -6.1, -5.2], "optB88-vdW": [-6.7, -5.7, -4.9], "HSE06-D3(BJ)": [-7.6, -6.5, -5.6], "ωB97M-V": [-9.2, -7.9, -6.8], "spread": [2.5, 2.2, 1.9]}}}, "comparison": {"about": "These are calculated steps on ideal slabs, and no forecast of whether or where a film grows, even where the methods agree. A rule that we built on such steps called 22 of 50 published cases of selective deposition rightly (44%), where always saying “no selectivity” gets 25. What follows comes from the same states as the rates above. The precursor's uptake is how often an empty site gains it for at least a second. Where the bound molecule stays that long, every collision is assumed to count, less any that a calculated saddle before that state turns back. Otherwise it's the collisions times the chance of its likeliest reaction that leaves its central atom there. It has a range where a product can fall back or carry that atom off, or where the whole molecule, if it ignored its neighbours, would fill most sites but leaves within a second, as the further step that uses that state up takes a second or no time. Where r²SCAN+rVV10 has a by-product leave within that second, its calculated exit is the further step, and gives no range.", "log10_of_the_precursor's_uptake_on_H-terminated Ge_over_that_on_SiO₂": {"r²SCAN+rVV10": [-3.0, -2.4, -1.9], "rev-vdW-DF2": [-1.0, -0.7, -0.4], "optB88-vdW": [-1.1, -0.8, -0.5], "HSE06-D3(BJ)": [-1.8, -1.3, -1.0], "ωB97M-V": [-3.5, -2.9, -2.4], "spread": [2.5, 2.2, 2.0]}, "at_500_C": "By r²SCAN+rVV10, on H-terminated Ge the precursor is taken up by reacting (Ge–H* + SiH₄ → Ge–SiH₃* + H₂), at about 10^-8 s⁻¹. On H-terminated Ge every H is taken to stay, but some may leave as H₂ at this temperature, and the uptake at the freed atoms, which is left out, could be far faster and so overturn any lead of the other face's. On SiO₂ the precursor is taken up by reacting (O–H* + SiH₄ → O–SiH₃* + H₂), at about 10^-6 s⁻¹. Its calculated uptake is at least tenfold faster on SiO₂ by r²SCAN+rVV10, HSE06-D3(BJ) and ωB97M-V, but within tenfold on the two by rev-vdW-DF2 and optB88-vdW. It's under 10^-4 s⁻¹ on both by all 5 methods."}, "run_times": {"about": "Measured hours of all the calculations that this pair draws on, most of which other records share. A card is a GPU.", "programs": ["dft", "dft", "PET-MAD-S 1.6.0", "simple-dftd3 1.7"], "r²SCAN+rVV10": {"core_hours": 107.64}, "rev-vdW-DF2": {"core_hours": 7.79}, "optB88-vdW": {"core_hours": 6.79}, "HSE06-D3(BJ)": {"core_hours": 36.69}, "ωB97M-V": {"core_hours": 100.29, "card_hours": 0.01}, "searches, and other runs": {"core_hours": 54.26, "card_hours": 0.07}}}